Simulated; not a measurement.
{"formula": "BaSrPt2", "space_group": "Amm2", "property": "optical response and colour of a metal", "method": {"name": "r²SCAN", "program": "dft", "known_error": "In our tests on 21 metals, its reflectance near 633 nm missed the measured one by 4 percentage points in the median, but by 19 to 28 in copper, TiN and AuAl₂, and in an earlier test by 38 in VN."}, "notes": ["The spectrum is that of independent particles, without local fields or spin–orbit coupling. The free electrons' damping isn't calculated, but taken as 0.1 eV. The transitions between bands are smeared by 0.1 eV, and their lifetimes, which would smooth peaks and dips, are left out.", "A reflectance is a flat surface's at normal incidence, and the colour is that of its mirror reflection in daylight. They and ε are means over polarisations. The film is free-standing and has that mean ε, and the sunlight is AM1.5G. The sphere is far smaller than the wavelength, and a value for a range is a mean over photon energy. The dip is the lowest clear local minimum from 390 to 750 nm, and its place is only rough."], "caution": "Some of these results are doubtful; see the notes after them.", "values": {"unscreened_plasma_energy_of_free_electrons_eV": null, "polarisation_of_plasmon_and_onset": "none, as they are those of the mean ε", "lowest_plasmon_eV": null, "interband_onset_eV": null, "reflectance_percent": {"450 nm": 45, "550 nm": 42, "633 nm": 42, "650 nm": 43}, "permittivity_at_633_nm": {"ε1": 4.4, "ε2": 13}, "dip_in_reflectance": {"wavelength_nm": 610, "reflectance_percent": 41}, "interband_ε2": {"0.5 eV": 29, "0.75 eV": 18, "1 eV": 16, "1.25 eV": 18, "1.5 eV": 17, "2 eV": 12, "3 eV": 13, "5 eV": 5.9}, "colour_CIELAB": {"L*": 71, "a*": 0, "b*": -3, "C*": 3}, "sunlight_absorbed_by_an_opaque_piece_percent": 56, "daylight_through_a_10_nm_film_percent": 35, "width_of_hyperbolic_range_eV": 0.0, "absorption_of_a_small_sphere_in_water_um2_per_um3": {"400 to 700 nm": 14, "700 to 1350 nm": 4.9}, "mean_interband_ε2_from_800_to_2500_nm": 19}, "structure": {"cell": {"a": 4.568, "b": 4.323, "c": 11.35}, "sites": [["Ba", "2a", 0, 0, 0], ["Sr", "2b", 0.5, 0, 0.2806], ["Pt", "2a", 0, 0, 0.7163], ["Pt", "2b", 0.5, 0, 0.5749]], "relaxed_in": "r²SCAN", "starting_structure": "a calculated one from the Alexandria database"}, "ground_state": {"method": "r²SCAN", "program": "dft", "energy_above_hull_meV_per_atom": 54, "magnetic_order": "none"}, "notes_on_the_results": {"notes": ["In this method it is a semimetal, whose few free carriers depend on how the Fermi level is smeared. Their plasma energy comes out about 1.2 eV (1.7 along a, 0.7 along b and 1.0 along c), which is too rough to count as a value, and the plasmon gets none either.", "The mean ε₂ of the transitions between bands is already over 1 at 0.3 eV, the lowest energy that is looked at, so no onset is given.", "At 633 nm, by axis, ε is −2.4 + 19i along a, 7.7 + 9.9i along b and 7.8 + 8.6i along c. Depending on the polarisation, it reflects 56% along a, 36% along b and 34% along c, a contrast of 22 points.", "The absorption of a small sphere of it in water has no strong, clear peak between 0.5 and 5 eV, but rises to 96 μm² per μm³ by 5 eV. The sphere's plasmon needs ε₁ near −3.5 and a small ε₂.", "From 1.54 eV to 4.97 eV, ε₁ is negative for one polarisation and positive for another, and that is the widest of several such stretches. But to count as hyperbolic it has to be larger in size than ε₂ in both, and no such range is 0.05 eV wide. Within that stretch it comes nearest at 2.72 eV, where ε is −5.4 + 11i along a, 6.0 + 13i along b and 12 + 12i along c.", "The remaining notes are on the crystal's structure and ground state.", "Another structure of this formula, one from OQMD in space group P-6m2, lies 40 meV per atom below the crystal.", "The ground state's bands, in r²SCAN, touch or overlap only slightly, and that functional can close a real gap."]}, "run_times": {"this_property": ["r²SCAN single point with independent-particle optics (4 atoms, 270 k-points, 135-point k-mesh for the optics, 80 bands, k·p interpolation between the k-points): 88 s on 4 vCPUs (Intel Xeon)."]}}